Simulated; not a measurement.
{"formula": "KMnNpCl6", "space_group": "P-31c", "property": "magnetic ground state among collinear orders", "method": {"name": "r²SCAN+U+rVV10 (U = 1.7 eV on Mn)", "program": "dft", "known_error": "On oxides and halides with a U in our tests, it told rightly whether a magnet has a net moment or is an antiferromagnet in 158 of 184, missed measured ordered moments by 0.3 μB on average, and gave an order to 10 of 11 that really have none."}, "notes": ["The moments are spins alone, and a site's is that within a sphere whose radius is about 0.4 of its atom's shortest bond.", "The values with spin–orbit coupling rest on a further run, with no atom moved and the spins started along c. All the others leave it out. A small change in an actinide's spin doesn't show that the coupling matters little.", "A partly filled 5f shell has several states in r²SCAN, and a calculation can end in one that is up to 0.1 eV per atom above the lowest, with another gap and another ranking of the magnetic orders.", "The moments on neptunium are the spins alone, without the orbital moment, which opposes the spin and is usually as large or larger. The real moments on neptunium, and their order, may be quite different, or they may vanish.", "r²SCAN puts the filled 5f levels of neptunium too high and the empty ones too low, so the real gap may be much wider than r²SCAN's, as it was by 1.5 to 2 eV in our tests of three dioxides.", "With spin–orbit coupling a gap in r²SCAN+U+rVV10 is usually too narrow, so it needn't be nearer the real one than the gap without."], "caution": "Some of these results are doubtful; see the notes after them.", "values": {"magnetic_order": "antiferromagnetic", "kind_of_order_is_decided_in_this_method": false, "net_moment_μB_per_formula_unit": 0.0, "site_moments_μB": {"Mn": [4.49, -4.49], "Np": [3.68, -3.68], "Cl": [0.03, -0.03]}, "with_spin_orbit": {"sizes_of_spin_moments_μB": {"Mn": 4.49, "Np": 3.55}}, "without_it_on_the_same_k_points": {"sizes_of_spin_moments_μB": {"Mn": 4.49, "Np": 3.68}}, "list_of_orders_from_another_structure_or_filling": [{"order": "spins opposed in 2/3 of the Mn–Np pairs at 4.01 Å and half at 6.38 Å", "energy_meV_per_magnetic_atom": -29}, {"order": "spins opposed in 2/3 of the Mn–Np pairs at 4.01 Å and all at 6.38 Å", "energy_meV_per_magnetic_atom": -29}, {"order": "spins opposed in 2/3 of the Mn–Np pairs at 4.01 Å and none at 6.38 Å", "energy_meV_per_magnetic_atom": -29}, {"order": "spins opposed in 1/3 of the Mn–Np pairs at 4.01 Å and half at 6.38 Å", "energy_meV_per_magnetic_atom": -26}, {"order": "the ground state's order (spins opposed in all of the Mn–Np pairs at 4.01 Å and none at 6.38 Å)", "energy_meV_per_magnetic_atom": -7.7}, {"order": "Mn opposed to Np (spins opposed in all of the Mn–Np pairs at 4.01 Å and all at 6.38 Å)", "energy_meV_per_magnetic_atom": -7.6}, {"order": "parallel spins", "energy_meV_per_magnetic_atom": 0}]}, "structure": {"cell": {"a": 6.888, "c": 12.969}, "sites": [["K", "2b", 0, 0, 0], ["Mn", "2c", "1/3", "2/3", 0.25], ["Np", "2d", "2/3", "1/3", 0.25], ["Cl", "12i", 0.022, 0.3787, 0.1353]], "relaxed_in": "r²SCAN+U+rVV10 (U = 1.7 eV on Mn)", "starting_structure": "a calculated one from the Alexandria database"}, "ground_state": {"method": "r²SCAN+U+rVV10", "program": "dft", "energy_above_hull_meV_per_atom": 66}, "notes_on_the_results": {"notes": ["By their coarse meshes of k-points, the list's energies can be several meV off.", "The runs in the list of orders had another structure, spin state or filling of the orbitals than the ground state, so their energies don't measure the coupling of its spins.", "The magnetic order is undecided, since the lowest states are too close to rank with confidence. One of them has a net moment of 1.0 μB per formula unit, and the values are for another. Spins are opposed in all of the Mn–Np pairs at 3.98 Å. The spins form alternating (100) layers, 2.0 to 4.0 Å apart.", "This is the lowest state found from 13 collinear starts. The list's distances and energies, per Mn or Np atom, are from rougher runs with fewer k-points, on the structure to which parallel spins first relaxed. With the two compared states relaxed and with the full k-points, this state lies 8.7 meV per Mn or Np atom below parallel spins. The order that is lowest in the list ends 2.7 meV per Mn or Np atom above this one. The list leaves out further states, from −26 up.", "Parallel spins gain 28 meV per Mn or Np atom by a distortion that changes the crystal's symmetry, to which an opposed order led, and the comparison allows for that. Much of that gain may come from another filling of the f orbitals, and not from the atoms' moves.", "A distortion to a lower symmetry strains the crystal by up to 0.9% and shifts atoms by up to 0.05 Å, which is averaged out in the structure that is given."]}}